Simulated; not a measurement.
{"formula": "CrIrF6", "space_group": "R-3", "property": "refractive index and optical absorption", "method": {"name": "r²SCAN+U by independent particles, moved to HSE06's gap, without excitons, local fields, phonons or spin–orbit coupling", "program": "dft", "known_error": "We have no test on magnets, and in our tests on 54 other crystals with direct gaps over 1.2 eV, it missed the refractive index measured below the gap by 3% on average."}, "notes": ["In a magnet one shift for all transitions is crude, and those within an ion's own shell, which colour many such crystals, are missing. If p, d or f levels of Ir form a band edge, spin–orbit coupling mixes them, which can brighten a weak or forbidden transition, though not one that parity forbids.", "Spin–orbit coupling, which is left out, narrows the band gap by an estimated 0.25 eV, and may move the onsets by as much.", "The onsets share the error of HSE06's gap. In our tests on 44 magnetic insulators of 3d metals, HSE06 missed the measured gap, mostly an edge of absorption, by 0.7 eV on average, and was usually too wide.", "The remaining notes are on the crystal's structure and ground state.", "In our tests on five chlorides and bromides, the gap in r²SCAN with a U was up to 1.5 eV too narrow. We have tested no fluoride, whose gap may be several eV too narrow.", "With spin–orbit coupling a gap in r²SCAN+U is usually too narrow, so it needn't be nearer the real one than the gap without.", "r²SCAN+U can choose the wrong magnetic order, or give one to a crystal that really has none."], "values": {"refractive_index_at_long_wavelengths": 1.78, "electronic_permittivity": 3.18, "refractive_index_at_589_nm": 1.83, "refractive_index_at_589_nm_by_polarisation": {"across c": 1.82, "along c": 1.86}, "birefringence_at_long_wavelengths": 0.032, "birefringence_at_589_nm": 0.04, "abbe_number": 19, "onset_of_direct_absorption_at_1_per_μm_eV": 3.64, "onset_above_band_gap_eV": 0.14, "onset_of_direct_absorption_at_10_per_μm_eV": 3.95, "direct_absorption_at_589_nm_per_μm": 0, "efficiency_of_an_ideal_solar_cell_0.5_μm_thick_by_direct_absorption_percent": 0.7}, "structure": {"cell": {"a": 4.917, "c": 13.553}, "sites": [["Cr", "3a", 0, 0, 0], ["Ir", "3b", 0, 0, 0.5], ["F", "18f", -0.0194, 0.3232, 0.4148]], "relaxed_in": "r²SCAN+U (U = 1 eV on Cr)", "starting_structure": "a calculated one from the Open Quantum Materials Database"}, "ground_state": {"method": "r²SCAN+U", "program": "dft", "energy_above_hull_meV_per_atom": 10, "magnetic_order": "ferromagnetic"}, "notes_on_the_results": {"notes": ["Every transition is moved up by 1.54 eV, which makes the least direct gap 3.56 eV, as in HSE06. The band gap in HSE06 is 3.50 eV, and without phonons nothing is absorbed between the two.", "The transition across r²SCAN+U's least direct gap, at Γ, is forbidden or nearly so: its Kane energy 2|p|²/m is under 0.01 eV. No transition at that point up to 3.0 eV higher has a mean Kane energy of 1 eV.", "The polarisations' onsets lie close together: their spread, from where one reaches 1 per μm to where all do, is 0.06 eV.", "Up to 11 eV, the mean ε₂, smoothed, has peaks of 3.3 at 4.2 eV, 2.4 at 5.5 eV, 0.93 at 6.4 eV and 4.6 at 10.1 eV."]}, "run_times": {"this_property": ["HSE06 single point with band energies (8 atoms, 81 k-points, bands at 5 k-points, spin-polarised): 19 s on 16 vCPUs (AMD EPYC).", "r²SCAN+U single point with independent-particle optics, 2 runs (8 atoms, 8×8×8 k-mesh, spin-polarised): 47 s (1 k-point for the optics, 22 empty bands) and 9.4 min (33 empty bands) on 4 vCPUs (AMD EPYC).", "Together these used 46 vCPU-minutes."]}}